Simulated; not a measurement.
{"formula": "WCr3B4", "space_group": "Imm2", "property": "Bader charges", "method": {"name": "r²SCAN, with Bader's analysis of the density", "program": "our DFT code", "known_error": "In our tests on over 100 crystals, our DFT code's and VASP's mean charges of an element differed by 0.01 e in the median, and by about 0.3 e at most, in perchlorates, where our DFT code's match a calculation with all the electrons."}, "notes": ["Sites are numbered by element in the order of the structure's list, and are given only where an element's atoms differ by 0.05 e or more.", "A Bader charge is not an oxidation state: in a salt it's usually smaller, and in an alloy it also counts how the atoms share the space.", "Our own script averages the atoms' charges, and gives any maximum of the density on a bond between two like atoms of a non-metal or metalloid to those atoms.", "Electrons between the atoms, as in an electride, count as an atom's unless the density has a maximum there.", "The values leave out spin–orbit coupling.", "The remaining notes are on the crystal's structure and ground state.", "r²SCAN puts the magnetic metals Cr, Fe and Co too low in energy beside many of their compounds, so one that has been made can seem unstable, most of all where that element is among its competing phases.", "r²SCAN can give a metal moments that are too large, or that the real one lacks, and can choose the wrong order."], "values": {"mean_charges_e": {"W": 0.78, "Cr": 0.86, "B": -0.84}, "charges_of_unlike_sites_e": {"B1": -0.89, "B2": -0.83, "B3": -0.79, "B4": -0.84}, "mean_basin_volumes_Å3": {"W": 12.6, "Cr": 8.8, "B": 8.0}}, "structure": {"cell": {"a": 2.977, "b": 2.995, "c": 15.99}, "sites": [["W", "2a", 0, 0, 0], ["Cr", "2a", 0, 0, 0.3942], ["Cr", "2b", 0, 0.5, 0.2538], ["Cr", "2b", 0, 0.5, 0.6485], ["B", "2a", 0, 0, 0.5487], ["B", "2a", 0, 0, 0.8531], ["B", "2b", 0, 0.5, 0.1129], ["B", "2b", 0, 0.5, 0.7905]], "relaxed_in": "r²SCAN", "starting_structure": "a calculated one from the Open Quantum Materials Database"}, "ground_state": {"method": "r²SCAN", "program": "our DFT code", "energy_above_hull_meV_per_atom": 7, "magnetic_order": "antiferromagnetic"}, "run_times": {"this_property": ["Our DFT code, r²SCAN single point with Bader charges (16 atoms, 672 k-points, spin-polarised): 89 s on 16 vCPUs (AMD EPYC)."]}}